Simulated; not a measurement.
{"formula": "Ba2CuO2I", "space_group": "P2_1/m", "property": "infrared spectrum", "method": {"name": "r²SCAN+rVV10, from the harmonic vibrations at Γ and the Born charges, with the response to a field in r²SCAN", "program": "dft", "known_error": "In our tests of r²SCAN on 200 measured infrared and Raman lines of 41 crystals, half of the frequencies were within 1.6% and nine in ten within 7%, soft ones worst, but no intensity was compared with a measurement."}, "notes": ["By symmetry, the optical modes are 24Ag + 12Bg, seen in Raman spectra alone; and 11Au + 22Bu, seen in infrared spectra alone.", "Only a few kinds of bond are examined in naming a mode's motion, so it may also stretch others.", "The lines are at their harmonic, transverse frequencies. Stability away from Γ wasn't calculated. Intensities are areas, averaged over directions and for a mole of the formula as it's written. A relative one has the largest as 100, and is null where symmetry forbids the line. Brackets give the direction of the field that is absorbed. Only the main shares of the kinetic energy are given.", "The values leave out spin–orbit coupling.", "The remaining notes are on the crystal's structure and ground state.", "r²SCAN binds monovalent Cu in oxides too weakly against divalent Cu and the metal, by about 0.1 eV for each Cu atom in our test against measurement. So it makes Cu₂O unstable against CuO and Cu, though the real one is stable.", "r²SCAN+rVV10 puts Cu's and Ag's filled d levels too high, so such a compound's gap is typically 0.8 to 1.5 eV too narrow, and can close."], "caution": "Some of these results are doubtful; see the notes after them.", "structure": {"cell": {"a": 10.955, "b": 4.388, "c": 13.924, "beta": 91.61}, "sites": [["Ba", "2e", 0.0825, 0.25, 0.4045], ["Ba", "2e", 0.202, 0.25, 0.8951], ["Ba", "2e", 0.5922, 0.25, 0.3214], ["Ba", "2e", 0.6685, 0.25, 0.8555], ["Cu", "2e", 0.1665, 0.25, 0.6538], ["Cu", "2e", 0.5668, 0.25, 0.0914], ["O", "2e", 0.0309, 0.25, 0.5811], ["O", "2e", 0.3019, 0.25, 0.7288], ["O", "2e", 0.4439, 0.25, 0.1738], ["O", "2e", 0.7109, 0.25, 0.0334], ["I", "2e", 0.0639, 0.25, 0.1428], ["I", "2e", 0.6505, 0.25, 0.5868]], "relaxed_in": "r²SCAN+rVV10", "starting_structure": "a measured one from the Crystallography Open Database"}, "values": {"infrared_active_lines": 33, "strongest_line_cm-1": 305, "its_intensity_km_per_mol": 285, "total_intensity_km_per_mol": 1952, "highest_polar_longitudinal_frequency_cm-1": 668, "lines": [{"frequency_cm-1": 24, "symmetry": "Ag", "relative_intensity": null, "raman_active": true, "kinetic_energy": "Ba 60%, I 24%"}, {"frequency_cm-1": 26, "symmetry": "Au (∥ b)", "relative_intensity": 0, "raman_active": false, "kinetic_energy": "Ba 54%, I 31%"}, {"frequency_cm-1": 30, "symmetry": "Bg", "relative_intensity": null, "raman_active": true, "kinetic_energy": "Ba 52%, I 30%"}, {"frequency_cm-1": 31, "symmetry": "Bu (⊥ b)", "relative_intensity": 0, "raman_active": false, "kinetic_energy": "Ba 49%, I 32%"}, {"frequency_cm-1": 34, "symmetry": "Ag", "relative_intensity": null, "raman_active": true, "kinetic_energy": "Ba 59%, I 24%"}, {"frequency_cm-1": 43, "symmetry": "Bu (⊥ b)", "relative_intensity": 0, "raman_active": false, "kinetic_energy": "Ba 48%, I 38%"}, {"frequency_cm-1": 44, "symmetry": "Bg", "relative_intensity": null, "raman_active": true, "kinetic_energy": "I 68%, Ba 23%"}, {"frequency_cm-1": 52, "symmetry": "Ag", "relative_intensity": null, "raman_active": true, "kinetic_energy": "Ba 76%"}, {"frequency_cm-1": 52, "symmetry": "Au (∥ b)", "relative_intensity": 0, "raman_active": false, "kinetic_energy": "Ba 59%, I 35%"}, {"frequency_cm-1": 54, "symmetry": "Bg", "relative_intensity": null, "raman_active": true, "kinetic_energy": "Ba 83%"}, {"frequency_cm-1": 57, "symmetry": "Au (∥ b)", "relative_intensity": 5, "raman_active": false, "kinetic_energy": "I 73%, Ba 19%"}, {"frequency_cm-1": 57, "symmetry": "Bg", "relative_intensity": null, "raman_active": true, "kinetic_energy": "I 62%, Ba 31%"}, {"frequency_cm-1": 59, "symmetry": "Ag", "relative_intensity": null, "raman_active": true, "kinetic_energy": "Ba 53%, I 28%"}, {"frequency_cm-1": 63, "symmetry": "Au (∥ b)", "relative_intensity": 0, "raman_active": false, "kinetic_energy": "Ba 48%, I 35%"}, {"frequency_cm-1": 63, "symmetry": "Ag", "relative_intensity": null, "raman_active": true, "kinetic_energy": "I 65%, Ba 29%"}, {"frequency_cm-1": 64, "symmetry": "Ag", "relative_intensity": null, "raman_active": true, "kinetic_energy": "I 94%"}, {"frequency_cm-1": 65, "symmetry": "Bu (⊥ b)", "relative_intensity": 4, "raman_active": false, "kinetic_energy": "I 70%, Ba 24%"}, {"frequency_cm-1": 65, "symmetry": "Bg", "relative_intensity": null, "raman_active": true, "kinetic_energy": "Ba 47%, I 30%, Cu 18%"}, {"frequency_cm-1": 67, "symmetry": "Bu (⊥ b)", "relative_intensity": 1, "raman_active": false, "kinetic_energy": "Ba 50%, I 45%"}, {"frequency_cm-1": 69, "symmetry": "Au (∥ b)", "relative_intensity": 0, "raman_active": false, "kinetic_energy": "Ba 91%"}, {"frequency_cm-1": 72, "symmetry": "Bu (⊥ b)", "relative_intensity": 1, "raman_active": false, "kinetic_energy": "Ba 68%, I 18%"}, {"frequency_cm-1": 78, "symmetry": "Bu (⊥ b)", "relative_intensity": 5, "raman_active": false, "kinetic_energy": "Ba 55%, I 36%"}, {"frequency_cm-1": 82, "symmetry": "Ag", "relative_intensity": null, "raman_active": true, "kinetic_energy": "I 65%, Ba 27%"}, {"frequency_cm-1": 83, "symmetry": "Ag", "relative_intensity": null, "raman_active": true, "kinetic_energy": "I 60%, Ba 30%"}, {"frequency_cm-1": 83, "symmetry": "Bu (⊥ b)", "relative_intensity": 1, "raman_active": false, "kinetic_energy": "I 48%, Ba 41%"}, {"frequency_cm-1": 85, "symmetry": "Bg", "relative_intensity": null, "raman_active": true, "kinetic_energy": "Ba 84%"}, {"frequency_cm-1": 87, "symmetry": "Bu (⊥ b)", "relative_intensity": 4, "raman_active": false, "kinetic_energy": "I 57%, Ba 32%"}, {"frequency_cm-1": 97, "symmetry": "Ag", "relative_intensity": null, "raman_active": true, "kinetic_energy": "Ba 61%, Cu 18%"}, {"frequency_cm-1": 98, "symmetry": "Ag", "relative_intensity": null, "raman_active": true, "kinetic_energy": "Ba 58%, Cu 27%"}, {"frequency_cm-1": 110, "symmetry": "Ag", "relative_intensity": null, "raman_active": true, "kinetic_energy": "Ba 74%, Cu 23%"}, {"frequency_cm-1": 111, "symmetry": "Bu (⊥ b)", "relative_intensity": 0, "raman_active": false, "kinetic_energy": "Ba 89%"}, {"frequency_cm-1": 121, "symmetry": "Au (∥ b)", "relative_intensity": 19, "raman_active": false, "kinetic_energy": "Cu 75%, Ba 24%", "motion": "shifts CuO₂ groups"}, {"frequency_cm-1": 122, "symmetry": "Bg", "relative_intensity": null, "raman_active": true, "kinetic_energy": "Cu 73%, Ba 26%", "motion": "shifts CuO₂ groups"}, {"frequency_cm-1": 124, "symmetry": "Bg", "relative_intensity": null, "raman_active": true, "kinetic_energy": "Cu 69%, Ba 30%"}, {"frequency_cm-1": 125, "symmetry": "Ag", "relative_intensity": null, "raman_active": true, "kinetic_energy": "Cu 72%, Ba 23%", "motion": "shifts CuO₂ groups"}, {"frequency_cm-1": 127, "symmetry": "Bu (⊥ b)", "relative_intensity": 9, "raman_active": false, "kinetic_energy": "Ba 49%, Cu 48%"}, {"frequency_cm-1": 128, "symmetry": "Au (∥ b)", "relative_intensity": 13, "raman_active": false, "kinetic_energy": "Cu 75%, Ba 24%", "motion": "shifts CuO₂ groups"}, {"frequency_cm-1": 131, "symmetry": "Bu (⊥ b)", "relative_intensity": 11, "raman_active": false, "kinetic_energy": "Cu 52%, Ba 46%"}, {"frequency_cm-1": 133, "symmetry": "Ag", "relative_intensity": null, "raman_active": true, "kinetic_energy": "Ba 53%, Cu 43%"}, {"frequency_cm-1": 135, "symmetry": "Bu (⊥ b)", "relative_intensity": 11, "raman_active": false, "kinetic_energy": "Cu 56%, Ba 42%"}, {"frequency_cm-1": 135, "symmetry": "Ag", "relative_intensity": null, "raman_active": true, "kinetic_energy": "Ba 54%, Cu 30%, O 15%"}, {"frequency_cm-1": 139, "symmetry": "Ag", "relative_intensity": null, "raman_active": true, "kinetic_energy": "Ba 69%, Cu 25%"}, {"frequency_cm-1": 143, "symmetry": "Bu (⊥ b)", "relative_intensity": 19, "raman_active": false, "kinetic_energy": "Cu 43%, Ba 36%, O 21%", "motion": "shifts CuO₂ groups"}, {"frequency_cm-1": 145, "symmetry": "Bu (⊥ b)", "relative_intensity": 24, "raman_active": false, "kinetic_energy": "Cu 43%, Ba 38%, O 18%", "motion": "shifts CuO₂ groups"}, {"frequency_cm-1": 156, "symmetry": "Ag", "relative_intensity": null, "raman_active": true, "kinetic_energy": "Ba 53%, Cu 33%"}, {"frequency_cm-1": 246, "symmetry": "Au (∥ b)", "relative_intensity": 1, "raman_active": false, "kinetic_energy": "O 91%", "motion": "turns CuO₂ groups"}, {"frequency_cm-1": 250, "symmetry": "Bg", "relative_intensity": null, "raman_active": true, "kinetic_energy": "O 91%", "motion": "turns CuO₂ groups"}, {"frequency_cm-1": 251, "symmetry": "Ag", "relative_intensity": null, "raman_active": true, "kinetic_energy": "O 94%", "motion": "turns CuO₂ groups"}, {"frequency_cm-1": 251, "symmetry": "Au (∥ b)", "relative_intensity": 10, "raman_active": false, "kinetic_energy": "O 91%", "motion": "turns CuO₂ groups"}, {"frequency_cm-1": 254, "symmetry": "Bg", "relative_intensity": null, "raman_active": true, "kinetic_energy": "O 91%", "motion": "turns CuO₂ groups"}, {"frequency_cm-1": 279, "symmetry": "Ag", "relative_intensity": null, "raman_active": true, "kinetic_energy": "O 92%"}, {"frequency_cm-1": 289, "symmetry": "Bu (⊥ b)", "relative_intensity": 21, "raman_active": false, "kinetic_energy": "O 90%", "motion": "turns CuO₂ groups"}, {"frequency_cm-1": 301, "symmetry": "Au (∥ b)", "relative_intensity": 81, "raman_active": false, "kinetic_energy": "O 91%", "motion": "bends CuO₂ groups"}, {"frequency_cm-1": 302, "symmetry": "Bg", "relative_intensity": null, "raman_active": true, "kinetic_energy": "O 92%", "motion": "turns CuO₂ groups"}, {"frequency_cm-1": 305, "symmetry": "Au (∥ b)", "relative_intensity": 100, "raman_active": false, "kinetic_energy": "O 91%", "motion": "turns CuO₂ groups"}, {"frequency_cm-1": 312, "symmetry": "Bg", "relative_intensity": null, "raman_active": true, "kinetic_energy": "O 94%", "motion": "bends CuO₂ groups"}, {"frequency_cm-1": 321, "symmetry": "Bu (⊥ b)", "relative_intensity": 51, "raman_active": false, "kinetic_energy": "O 93%"}, {"frequency_cm-1": 333, "symmetry": "Bu (⊥ b)", "relative_intensity": 78, "raman_active": false, "kinetic_energy": "O 92%"}, {"frequency_cm-1": 345, "symmetry": "Ag", "relative_intensity": null, "raman_active": true, "kinetic_energy": "O 93%"}, {"frequency_cm-1": 355, "symmetry": "Ag", "relative_intensity": null, "raman_active": true, "kinetic_energy": "O 96%", "motion": "bends CuO₂ groups"}, {"frequency_cm-1": 361, "symmetry": "Bu (⊥ b)", "relative_intensity": 20, "raman_active": false, "kinetic_energy": "O 94%"}, {"frequency_cm-1": 569, "symmetry": "Bu (⊥ b)", "relative_intensity": 0, "raman_active": false, "kinetic_energy": "O 99%", "motion": "stretches Cu–O symmetrically"}, {"frequency_cm-1": 589, "symmetry": "Ag", "relative_intensity": null, "raman_active": true, "kinetic_energy": "O 97%", "motion": "stretches Cu–O symmetrically"}, {"frequency_cm-1": 601, "symmetry": "Bu (⊥ b)", "relative_intensity": 12, "raman_active": false, "kinetic_energy": "O 95%", "motion": "stretches Cu–O"}, {"frequency_cm-1": 606, "symmetry": "Ag", "relative_intensity": null, "raman_active": true, "kinetic_energy": "O 99%", "motion": "stretches Cu–O symmetrically"}, {"frequency_cm-1": 621, "symmetry": "Ag", "relative_intensity": null, "raman_active": true, "kinetic_energy": "O 67%, Cu 33%", "motion": "stretches Cu–O antisymmetrically"}, {"frequency_cm-1": 637, "symmetry": "Bu (⊥ b)", "relative_intensity": 88, "raman_active": false, "kinetic_energy": "O 69%, Cu 31%", "motion": "stretches Cu–O antisymmetrically"}, {"frequency_cm-1": 646, "symmetry": "Bu (⊥ b)", "relative_intensity": 95, "raman_active": false, "kinetic_energy": "O 73%, Cu 27%", "motion": "stretches Cu–O antisymmetrically"}, {"frequency_cm-1": 665, "symmetry": "Ag", "relative_intensity": null, "raman_active": true, "kinetic_energy": "O 73%, Cu 27%", "motion": "stretches Cu–O antisymmetrically"}]}, "ground_state": {"method": "r²SCAN+rVV10", "program": "dft", "energy_above_hull_meV_per_atom": 8, "magnetic_order": "none"}, "notes_on_the_results": {"notes": ["The second strongest line, at 646 cm⁻¹, is 95% as strong as the strongest, so a small error could make them change places.", "The Born charges, as means over directions and each element's atoms, are 2.65 for Ba, 0.10 for Cu, −2.06 for O and −1.27 for I. A line's dipole needn't follow from the mean Born charges, since their principal values run from −0.75 to 1.61 for Cu and from −2.53 to −1.60 for O."]}, "run_times": {"this_property": ["r²SCAN+rVV10 finite-difference Γ-point phonons with their ground state (24 atoms, 24 k-points): 12 min on 16 vCPUs (Intel Xeon).", "r²SCAN DFPT permittivity and Born charges with their ground state (24 atoms, 24 k-points, further k-points of its own for the field's response): 99 s on 16 vCPUs (Intel Xeon).", "Together these used 3.7 vCPU-hours."]}}